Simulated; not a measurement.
{"formula": "Na3Y2PaSe6", "space_group": "C2/m", "property": "magnetic ground state among collinear orders", "method": {"name": "r²SCAN+rVV10", "program": "dft", "known_error": "On compounds of Ce, Yb and the actinides in our tests, it told rightly whether a magnet has a net moment or is an antiferromagnet in 29 of 41, and gave moments to 30 of 43 that have no magnetic order. Its competing phases and elements may have used any of our builds. Put on one zero, their energies agreed within 0.13 meV per atom in nine of ten, but about one magnetic run in fifty ended in another state."}, "notes": ["The moments are spins alone, and a site's is that within a sphere whose radius is about 0.4 of its atom's shortest bond.", "The values with spin–orbit coupling rest on a further run, with no atom moved and the spins started along c. All the others leave it out.", "Few compounds of Pa have been made, so a missing competing phase is likelier than usual.", "A partly filled 5f shell has several states in r²SCAN, and a calculation can end in one that is up to 0.1 eV per atom above the lowest, with another gap and another ranking of the magnetic orders.", "The moments on protactinium are the spins alone, without the orbital moment, which opposes the spin and is usually as large or larger. The real moments on protactinium, and their order, may be quite different, or they may vanish.", "r²SCAN puts the filled 5f levels of protactinium too high and the empty ones too low, which can close a gap.", "r²SCAN+rVV10 can give a metal moments that are too large, or that the real one lacks, and can choose the wrong order."], "caution": "Some of these results are doubtful; see the notes after them.", "structure": {"cell": {"a": 7.134, "b": 12.375, "c": 7.296, "beta": 109.04}, "sites": [["Na", "2a", 0, 0, 0], ["Na", "4g", 0, 0.333, 0], ["Y", "4h", 0, 0.1656, 0.5], ["Pa", "2d", 0, 0.5, 0.5], ["Se", "4i", 0.2441, 0, 0.7378], ["Se", "8j", 0.2462, 0.3319, 0.7366]], "relaxed_in": "r²SCAN+rVV10", "starting_structure": "a calculated one from the Alexandria database"}, "values": {"magnetic_order": "antiferromagnetic", "kind_of_order_is_decided_in_this_method": true, "net_moment_μB_per_formula_unit": 0.0, "site_moments_μB": {"Y": [0.07, -0.07], "Pa": [1.22, -1.22]}, "with_spin_orbit": {"sizes_of_spin_moments_μB": {"Pa": 1.08}}, "without_it_on_the_same_k_points": {"sizes_of_spin_moments_μB": {"Pa": 1.24}}, "list_of_orders": [{"order": "the ground state's order (spins opposed in none of the Pa–Pa pairs at 7.14 Å and all at 7.30 Å)", "energy_meV_per_magnetic_atom": -9.1}, {"order": "parallel spins", "energy_meV_per_magnetic_atom": 0}, {"order": "spins opposed in 2/3 of the Pa–Pa pairs at 7.14 Å and all at 7.30 Å", "energy_meV_per_magnetic_atom": 0.6}, {"order": "spins opposed in 2/3 of the Pa–Pa pairs at 7.14 Å and none at 7.30 Å", "energy_meV_per_magnetic_atom": 8.4}]}, "ground_state": {"method": "r²SCAN+rVV10", "program": "dft", "energy_above_hull_meV_per_atom": 32}, "notes_on_the_results": {"notes": ["By their coarse meshes of k-points, the list's energies can be several meV off.", "Spins are parallel out to 7.14 Å, and opposed in all of the Pa–Pa pairs at 7.30 Å and in all at 8.38 Å. The spins form alternating (001) layers, 6.9 Å apart. With its spins parallel, the net moment is 1.77 μB per formula unit, which counts the spin outside the spheres too.", "This is the lowest state found from seven collinear starts. The list's distances and energies, per Pa, are from rougher runs with fewer k-points, on the structure relaxed from parallel spins. With the full k-points, and relaxed only where that promised a gain, this state lies 9.4 meV per Pa below parallel spins. Relaxing this order promised next to no gain, so its structure is the one to which the parallel start relaxed. The list leaves out further states, from +15.8 up."]}}